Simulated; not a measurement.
{"formula": "YBi3Mo2O12", "space_group": "C2/c", "property": "relaxed structure and formation energy", "method": {"name": "r²SCAN", "program": "dft", "known_error": "On oxides and halides in our tests, it missed measured formation enthalpies by 0.07 eV per atom and volumes by 1% on average. Its competing phases and elements may have used any of our builds. Put on one zero, their energies agreed within 0.13 meV per atom in nine of ten, but about one magnetic run in fifty ended in another state."}, "notes": ["A learned potential took the relaxation's first steps, and DFT finished it. No distortion of lower symmetry was looked for, except any that an order of spins or orbitals brings, so the crystal may be unstable against one.", "The values with spin–orbit coupling rest on a further run, with no atom moved. All the others leave it out. In our tests on four compounds of Pb, formation energies lay 0.12 eV per atom below measured enthalpies on average without the coupling, and 0.03 below with it.", "The hull is built from a list of measured and predicted phases of these elements, in the same method. Most of those were relaxed by a learned potential and then loosely by DFT, which in a few left the potential's cell as it was.", "In our tests the cohesive energies of 22 transition metals missed by 0.4 eV per atom on average, and a compound carries its elements' errors in proportion.", "Without spin–orbit coupling, which lowers free atoms of Tl, Pb, Bi and Po, the cohesive energy is too high.", "A label such as Bi1 counts that element's sites, in the structure's order.", "Our list of phases has no other structure of this formula, so none was compared.", "With spin–orbit coupling a gap in r²SCAN is usually too narrow, so it needn't be nearer the real one than the gap without."], "caution": "Some of these results are doubtful; see the notes after them.", "structure": {"cell": {"a": 17.039, "b": 11.564, "c": 5.514, "beta": 106.67}, "sites": [["Y", "4e", 0, 0.1066, 0.25], ["Bi", "4e", 0, 0.6549, 0.25], ["Bi", "8f", 0.1589, 0.115, 0.934], ["Mo", "8f", 0.1654, 0.3701, 0.4148], ["O", "8f", 0.0569, 0.2126, 0.0098], ["O", "8f", 0.0883, 0.0193, 0.5908], ["O", "8f", 0.0937, 0.4583, 0.205], ["O", "8f", 0.1083, 0.2798, 0.5783], ["O", "8f", 0.2183, 0.2891, 0.241], ["O", "8f", 0.2419, 0.4528, 0.6323]], "relaxed_in": "r²SCAN", "before_relaxation": {"source": "a guess, made by putting other elements into another crystal's structure, and relaxing or resizing it with learned potentials", "space_group": "C2/c", "cell": {"a": 17, "b": 11.585, "c": 5.507, "beta": 106.62}, "sites": [["Y", "4e", 0, 0.1073, 0.25], ["Bi", "4e", 0, 0.6544, 0.25], ["Bi", "8f", 0.1588, 0.115, 0.9321], ["Mo", "8f", 0.1668, 0.3696, 0.4174], ["O", "8f", 0.0573, 0.2136, 0.0102], ["O", "8f", 0.0881, 0.019, 0.59], ["O", "8f", 0.0956, 0.4589, 0.2093], ["O", "8f", 0.1087, 0.2798, 0.5787], ["O", "8f", 0.2197, 0.2887, 0.2424], ["O", "8f", 0.2441, 0.4517, 0.6349]]}}, "values": {"formation_energy_eV_per_atom": -2.116, "energy_above_hull_meV_per_atom": 0, "cohesive_energy_eV_per_atom": 5.25, "band_gap_eV": 3.17, "gap_is_direct": false, "least_direct_gap_eV": 3.19, "density_g_per_cm3": 7.02, "volume_Å3_per_atom": 14.45, "magnetic_order": "none", "formation_energy_with_spin_orbit_eV_per_atom": -2.034, "band_gap_with_spin_orbit_eV": 3.02, "least_direct_gap_with_spin_orbit_eV": 3.04, "dimensions_of_bonding": 3, "is_polar": false, "nearest_neighbours_Å": {"Mo–O": 1.75, "Bi–O": 2.13, "Y–O": 2.22}, "neighbours": {"Y": "8 O (6 at 2.22 to 2.43 and 2 at 2.96 Å)", "Bi1": "8 O (2 at 2.13, 2 at 2.42 and 4 at 2.83 to 2.87 Å, the nearest two 88° apart)", "Bi2": "8 O (3 at 2.21 to 2.28 and 5 at 2.62 to 2.77 Å)", "Mo": "4 O at 1.75 to 1.83 Å [MoO₄ tetrahedron, angles 105 to 113°]", "O1": "2 Bi at 2.13 and 2.21 Å and 1 Y at 2.22 Å", "O2": "2 Bi at 2.22 and 2.28 Å and 2 Y at 2.28 and 2.43 Å", "O3, O5 and O6": "1 Mo at 1.75 to 1.78 Å and 2 Bi at 2.62 to 2.87 Å", "O4": "1 Mo at 1.83 Å, 2 Bi at 2.42 and 2.69 Å and 1 Y at 2.96 Å"}, "shortest_distances_of_other_pairs_Å": {"Y–Bi": 3.62, "Y–Y": 3.7, "Bi–Bi": 3.72, "Bi–Mo": 3.8, "Mo–Mo": 3.92}, "lowest_mixture_of_other_formulas": [{"formula": "Bi2MoO6", "space_group": "Pca2_1", "share_of_atoms": 0.75, "formation_energy_eV_per_atom": -1.745, "structure_is_from": "the Materials Project"}, {"formula": "Y2MoO6", "space_group": "C2/c", "share_of_atoms": 0.25, "formation_energy_eV_per_atom": -3.21, "structure_is_from": "the Materials Project"}], "energy_above_that_mixture_meV_per_atom": -5}, "notes_on_the_results": {"notes": ["Through its 8 O, Y shares edges with 2 Y and 8 Bi, and corners with 2 Mo. Through its 8 O, Bi1 shares edges with 2 Y and 4 Bi, and corners with 6 Mo. Through its 8 O, Bi2 shares edges with 3 Y and 4 Bi, and corners with 5 Mo. Through its 4 O, Mo shares corners with 1 Y and 8 Bi.", "The formation energy is relative to hcp Y (ferromagnetic in r²SCAN, unlike the real metal; the moments lower that metal by about 40 meV per Y atom), rhombohedral Bi, bcc Mo and O₂ molecules.", "The relaxed crystal is itself among the listed phases, one built by analogy with a form of Bi₃ScMo₂O₁₂.", "No moments survive from a start with parallel spins.", "The band gap is indirect, from a point near k = (0.62, 0.11, −0.53) to a point near k = (0.19, 0.01, −0.46). At their nearest, the two edges' k-points lie 0.17 Å⁻¹ apart. The least direct gap lies at a point near k = (0.39, 0.12, −0.49). Here k is in the reciprocal axes of the conventional cell.", "Its band edges weren't searched for again with spin–orbit coupling, so its gap with that may be too wide.", "Without spin–orbit coupling, a wide gap in r²SCAN of an oxide of Bi is typically within about 10% of the measured edge of absorption."]}, "run_times": {"relaxation_and_ground_state": ["The learned potential PET-MAD, first guess at the structure, which DFT may not use (36 atoms): 19 s on 4 vCPUs (AMD EPYC).", "r²SCAN single point (36 atoms, 24 k-points, spin-polarised): 17 s on 16 vCPUs (AMD EPYC).", "r²SCAN single point (36 atoms, 12 k-points): 16 s on 4 vCPUs (AMD EPYC).", "r²SCAN relaxation, 2 runs (36 atoms): 18 s (75 k-points, 2 steps) and 28 s (24 k-points, 10 steps) on 16 vCPUs (AMD EPYC).", "r²SCAN single point with band energies, 4 runs (36 atoms, 24 k-points): from 12 s (bands at 15 k-points) to 20 s (bands at 36 k-points) on 16 vCPUs (AMD EPYC), summing to 69 s.", "r²SCAN+SOC single point with band energies (36 atoms, 12 k-points, bands at 13 k-points): 23 s on 16 vCPUs (AMD EPYC).", "Together these used 44 vCPU-minutes."]}}